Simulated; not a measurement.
{"formula": "BaYGaS4", "space_group": "P2_1/m", "property": "Seebeck coefficient against doping and temperature", "of": {"carriers": "electrons"}, "method": {"name": "Boltzmann equation at a constant relaxation time, on HSE06's bands with spin–orbit coupling, as our own script fitted them to its levels and r²SCAN's", "program": "The DFT code and BoltzTraP2 26.3.1", "known_error": "In our only tests with gaps over 1 eV in r²SCAN, on three oxides and TiCoSb, whose gaps reach 2.2 eV, it fell short of all 14 measured coefficients, typically by a third."}, "notes": ["BoltzTraP2 interpolated the bands from 414 k-points that symmetry leaves distinct, and misses further points near the edges by about 1 meV.", "Each mass is that of one parabolic band with as many electrons and the same conductivity or Seebeck coefficient.", "The values without an axis are for grains of all orientations side by side. In so low a symmetry the axes are the conductivity's principal ones, which are found anew at each doping and temperature.", "While one sign of carrier conducts, the coefficient depends on how the relaxation time changes with energy, and not on its length. The second set of values has scattering in proportion to the density of states, which in doped crystals missed measurements by more, nearly always falling short, and sometimes had the wrong sign.", "The highest power factor is sought among the dopings of 10¹⁷ to 10²¹ per cm³ that give the coefficient the carriers' own sign, and leave the Fermi level within 0.5 eV of the gap.", "Doping only moves the Fermi level in the static crystal's bands, which is crude at 10²¹ per cm³. Phonon drag and polarons are left out, and whether the crystal can be so doped or so heated isn't calculated.", "The remaining notes are on the crystal's structure and ground state.", "The gap in r²SCAN+rVV10 is typically 20 to 30% too narrow, by our tests."], "caution": "Some of these results are doubtful; see the notes after them.", "structure": {"cell": {"a": 6.471, "b": 6.64, "c": 8.386, "beta": 107.94}, "sites": [["Ba", "2e", 0.2484, 0.25, 0.4388], ["Y", "2e", 0.2754, 0.25, 0.946], ["Ga", "2e", 0.7292, 0.25, 0.8237], ["S", "2e", 0.924, 0.25, 0.644], ["S", "2e", 0.9484, 0.25, 0.0868], ["S", "4f", 0.4895, 0.508, 0.7811]], "relaxed_in": "r²SCAN+rVV10", "starting_structure": "a calculated one from the Alexandria database"}, "values": {"net_doping_per_cm3": [1e+18, 1e+19, 1e+20, 1e+21], "seebeck_coefficient_microvolt_per_K": {"300 K": [-431, -238, -82, null], "600 K": [-520, -324, -144, null], "900 K": [-573, -376, -188, null]}, "seebeck_coefficient_with_scattering_by_density_of_states_microvolt_per_K": {"300 K": [-383, -194, -55, null], "600 K": [-472, -277, -104, null], "900 K": [-523, -326, -142, null]}, "seebeck_coefficient_by_axis_microvolt_per_K": {"best conducting": {"300 K": [-430, -237, -81, null], "600 K": [-519, -323, -143, null], "900 K": [-571, -374, -186, null]}, "second": {"300 K": [-429, -236, -80, null], "600 K": [-518, -321, -141, null], "900 K": [-570, -373, -186, null]}, "third": {"300 K": [-436, -243, -86, null], "600 K": [-527, -331, -150, null], "900 K": [-580, -383, -194, null]}}, "conductivity_over_relaxation_time_1e18_per_ohm_m_s": {"300 K": [0.046, 0.46, 4.5, null], "600 K": [0.045, 0.45, 4.3, null], "900 K": [0.043, 0.43, 4.2, null]}, "conductivity_over_relaxation_time_by_axis_1e18_per_ohm_m_s": {"best conducting": {"300 K": [0.057, 0.57, 5.4, null], "600 K": [0.055, 0.54, 5.2, null], "900 K": [0.052, 0.52, 5.0, null]}, "second": {"300 K": [0.049, 0.49, 4.6, null], "600 K": [0.047, 0.47, 4.5, null], "900 K": [0.045, 0.45, 4.3, null]}, "third": {"300 K": [0.032, 0.33, 3.3, null], "600 K": [0.033, 0.33, 3.3, null], "900 K": [0.033, 0.33, 3.3, null]}}, "fermi_level_above_the_conduction_band_bottom_eV": {"300 K": [-0.06, 0.0, 0.12, null], "600 K": [-0.18, -0.06, 0.1, null], "900 K": [-0.33, -0.14, 0.07, null]}, "conductivity_mass_in_electron_masses": {"300 K": [0.61, 0.61, 0.63, null], "600 K": [0.63, 0.63, 0.65, null], "900 K": [0.65, 0.65, 0.67, null]}, "seebeck_mass_in_electron_masses": {"300 K": [0.62, 0.61, 0.62, null], "600 K": [0.62, 0.62, 0.62, null], "900 K": [0.62, 0.62, 0.62, null]}, "highest_power_factor_over_relaxation_time_1e10_W_per_m_K2_s": {"300 K": 3.3, "600 K": 9.0, "900 K": 16}, "doping_at_that_power_factor_per_cm3": {"300 K": 4e+19, "600 K": 1e+20, "900 K": 2e+20}, "seebeck_coefficient_at_that_power_factor_microvolt_per_K": {"300 K": -135, "600 K": -136, "900 K": -141}, "gap_of_these_bands_eV": 2.65}, "ground_state": {"method": "r²SCAN+rVV10", "program": "dft", "energy_above_hull_meV_per_atom": 58, "magnetic_order": "none"}, "notes_on_the_results": {"notes": ["The bands are r²SCAN's, corrected by a fit to HSE06's own levels at 36 k-points. Near the edges the fit misses a point that is left out of it by about 1 meV, on average.", "The bands have a gap of 2.65 eV, against a gap of 2.13 eV in r²SCAN with spin–orbit coupling.", "Within 0.3 eV of their bottom, the conduction bands have minima at the zone-boundary point k = (0.5, 0, 0) (one valley). Here k is in the reciprocal axes of the conventional cell. Valleys with a barrier of under 15 meV between them count as one.", "A null Seebeck coefficient at one doping is where the Fermi level would lie over 0.5 eV beyond the gap, which wasn't calculated."]}, "run_times": {"this_property": ["r²SCAN single point (14 atoms, 30 k-points): 9 s on 4 vCPUs (AMD EPYC).", "r²SCAN single point (14 atoms, 120 k-points): 9 s on 16 vCPUs (AMD EPYC).", "r²SCAN single point with band energies (14 atoms, 30 k-points, bands at 76 k-points): 10 s on 16 vCPUs (AMD EPYC).", "r²SCAN single point with band energies (14 atoms, 30 k-points, bands at 21 k-points): 13 s on 4 vCPUs (AMD EPYC).", "r²SCAN+SOC single point with band energies, 7 runs (14 atoms, 30 k-points): from 11 s (bands at 6 k-points) to 98 s (bands at 118 k-points) on 16 vCPUs (Intel Xeon), summing to 4.8 min.", "Gaussian-process model of a hybrid's correction to the bands, 3 runs: 1 to 2 s each on 4 vCPUs (AMD EPYC), summing to 4 s.", "HSE06+SOC single point with band energies, 2 runs (14 atoms, 12 k-points, light settings): 2.5 min (bands at 18 k-points) and 2.9 min (bands at 12 k-points) on 16 vCPUs (Intel Xeon).", "BoltzTraP2, band interpolation and Boltzmann transport (14 atoms, 8 bands, 414 irreducible k-points): 4 s on 4 vCPUs (AMD EPYC).", "BoltzTraP2, band interpolation and search for valleys (14 atoms, 8 bands, 414 irreducible k-points): 2 s on 4 vCPUs (AMD EPYC).", "Together these used 2.8 vCPU-hours."]}}